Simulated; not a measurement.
{"formula": "AlNbO4", "space_group": "Pnc2", "property": "large polarons", "method": {"name": "r²SCAN, by Fröhlich's model and Feynman's solution of it, from the band masses, the Born charges and the vibrations at Γ", "program": "dft", "known_error": "In our tests on six simple semiconductors and halides, the electrons' coupling lay within 20% of the value that follows from measurements in five (listed by Devreese, arXiv:cond-mat/0004497) and was half of it in CuCl (whose measured phonon we took from memory), and holes, edges of d or f bands and compounds of Pb, Bi or Po weren't tested."}, "notes": ["Masses are in electron masses, at the polar phonons' energy from each band edge, and α is the Fröhlich coupling. The model leaves out short-range forces, which can trap a carrier whatever its α.", "Here k is in the reciprocal vectors of the cell that is given.", "The remaining notes are on the crystal's structure and ground state.", "In a wide-gap oxide of Ti, V, Nb, Ta, Mo or W, the gap in r²SCAN is typically 0 to 15% below the measured edge of absorption, by our tests."], "values": {"electron_frohlich_coupling": null, "electron_polaron_binding_meV": null, "electron_polaron_mass_m_e": null, "hole_frohlich_coupling": 3.69, "hole_polaron_binding_meV": 332, "hole_polaron_mass_m_e": 7.3, "mean_longitudinal_polar_phonon_meV": 85}, "structure": {"cell": {"a": 4.82, "b": 4.601, "c": 5.459}, "sites": [["Al", "2a", 0, 0, 0], ["Nb", "2b", 0.5, 0, 0.3577], ["O", "4c", 0.1741, 0.2341, 0.2687], ["O", "4c", 0.3172, 0.7161, 0.544]], "relaxed_in": "r²SCAN", "starting_structure": "a guess, made by putting other elements into a known structure and scaling its cell"}, "ground_state": {"method": "r²SCAN", "program": "dft", "energy_above_hull_meV_per_atom": 40, "magnetic_order": "none"}, "notes_on_the_results": {"notes": ["ε∞ is 4.68 and ε₀ is 22.7, and 1/ε∞ − 1/ε₀, as a mean over directions, is 0.170. The longitudinal polar modes that screen most lie between 46 and 111 meV.", "Electrons, at a point near k = (0.27, 0.28, 0.33): the conductivity mass is 6.6, and α uses ⟨√m⟩² = 6.5. Summed over the polar modes, α is 5.60, and with a mean phonon of 85 meV the length √(ħ/2mω) is 2.6 Å. The polaron is bound by 524 meV, and its mass is 43. With the band's anisotropy, the coupling adds to the polaron's mass, to first order, as α = 6.53 would in a round band. By direction and band, the masses run from about 2.3 to 19 or more, so one mass stands for them only roughly. The polaron's binding and mass are unsure, since so strongly coupled a carrier may well trap itself and hop, which a large polaron's model doesn't describe. Many carriers would lie further from the edge than the band was followed, so the conductivity mass and the polaron's mass are rough. None of these numbers for the electrons counts as a value, since in r²SCAN another valley at a point near k = (0.27, 0.09, 0.5), or a flat stretch of the band, lies within 0.05 eV of their edge, and the model leaves that out.", "Holes, at Γ: the conductivity mass is 2.4, and α uses ⟨√m⟩² = 2.9. Summed over the polar modes, α is 3.69, and with a mean phonon of 85 meV the length √(ħ/2mω) is 3.9 Å. The polaron is bound by 332 meV, and its mass is 7.3. With the band's anisotropy, the coupling adds to the polaron's mass, to first order, as α = 4.90 would in a round band. By direction and band, the masses run from about 1.0 to 9.6 or more, so one mass stands for them only roughly. So heavy a carrier, with so short a length, may really be a small polaron, which this model doesn't describe. Many carriers would lie further from the edge than the band was followed, so the conductivity mass and the polaron's mass are rough.", "Each band within 0.12 eV of an edge is calculated out to 0.4 Å⁻¹ from it, and interpolated smoothly between the calculated directions. The conductivity mass is from the carriers' mean squared speed in those bands, by Boltzmann's weights. Their kT is set to two fifths of the phonons' energy, so that a parabolic band's current would be carried at that energy.", "For the coupling and the range of masses, a band is taken as a parabola in each direction, which understates α and the polaron's mass where it flattens further out. Where it doesn't reach the phonons' energy, the parabola is fitted where it comes nearest to that, and is rough. In the coupling, a split-off band counts by its Boltzmann factor at 300 K, or is left out if it's over 0.04 eV away and flat in some direction. A polaron's mass is the conductivity mass times the factor that Feynman's whole solution gives for the ellipsoid that best fits its band.", "The remaining notes are on the crystal's structure and ground state.", "The crystal lies 40 meV per atom above another structure of this formula, one from the Materials Project in space group C2/m."]}, "run_times": {"this_property": ["r²SCAN DFPT Γ-point phonons, permittivity and Born charges with their ground state (12 atoms, 96 k-points, further k-points of its own for the field's response): 58 s on 16 vCPUs (Intel Xeon).", "r²SCAN single point with band energies (12 atoms, 96 k-points, bands at 393 k-points): 8 s on 16 vCPUs (Intel Xeon).", "r²SCAN single point with band energies, 4 runs (12 atoms, 96 k-points): from 3 s (bands at 1 k-point) to 7 s (bands at 56 k-points) on 4 vCPUs (AMD EPYC), summing to 17 s.", "Together these used 19 vCPU-minutes."]}}